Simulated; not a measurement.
{"molecule": "HfCl4(CO)", "what": "How carbonyltetrachlorohafnium ionises, takes up an electron and breaks into ions, in the gas", "formula": "CCl4HfO", "ligands": {"CO": "carbonyl"}, "about": "Each species is calculated as one molecule in vacuum, in its lowest form found. Molecules are chosen to fill series, and some have never been made.", "series": ["The ions of MCl4(CO), in the gas", "The ions of Hf(CO)X4, in the gas", "The ions of HfCl4L (L neutral), in the gas", "Ions by the loss of Cl from MCl4(CO), in the gas", "Ions by the loss of X from Hf(CO)X4, in the gas", "Ions by the loss of Cl from HfCl4L (L neutral), in the gas", "Ions by the loss of CO from MCl4(CO), in the gas", "Ions by the loss of CO from Hf(CO)X4, in the gas", "Ions by the loss of L from HfCl4L (L neutral), in the gas"], "method": {"program": "PySCF 2.15.1, with density fitting. Our own code converges most of its orbitals, by direct minimisation, moves the atoms, and does some of its sums in a faster order.", "structures": "Relaxed in ωB97X-D3(BJ) and def2-TZVP (def2-SVP on C and H past 12 atoms), with core potentials beyond Kr, and with diffuse s and p functions for an anion. Differences of its forces gave the harmonic vibrations. Hirshfeld's charges and spins rest on spherical, spin-restricted Hartree–Fock atoms in their ground configurations, with fractional fillings.", "search": "A neutral's shapes, conformers and spins were searched with the learned potential OrbMol-v2, and then with DFT. Each ion was relaxed in its likely spins, first in def2-SVP, from the neutral's structure, from forms that the potential proposed and, with up to 8 atoms, from stretched and bent ones. It's the lowest form that any start reached, even if its bonds changed. Other isomers weren't searched for, and may lie lower.", "energies": "Differences of single points on those structures, with all electrons and scalar relativity (X2C), in x2c-TZVPPall with diffuse s, p and d functions (on H, x2c-TZVPall with a diffuse s). Each electronic state is the lowest found in ωB97X-D3(BJ), and the other methods start from it. Open shells are unrestricted, and so is a singlet where that was found to lower it. The main method is ωB97M-V, whose VV10 term is added after convergence, and B2GP-PLYP is a double hybrid. Each species has the spin that is lowest in ωB97M-V, unless all three other functionals put another lower. PBE0, and r²SCAN more so, tend to spread a hole or an extra electron too widely, which makes such ions too stable. An anion counts only if it holds its electron, in ωB97M-V and at its own structure, since the energy of one that doesn't depends on the basis.", "CCSD(T)": "On BHandHLYP's determinant of the same state, in x2c-QZVPPall with diffuse s to f functions (on H, x2c-TZVPPall with diffuse s and p). The empty orbitals are cut to the natural ones with fillings over about 10⁻⁴, and MP2 adds the rest. The valence is correlated, with the outer core of groups 1 to 12 and the filled d shell of groups 13 and 14. It isn't extrapolated to a complete basis.", "shared_terms": "Every method's value includes the same spin–orbit shift, from two-component X2C with Boettger's screening, in a split-valence basis, with 30% exact and 70% non-collinear Slater exchange, whose spin part is scaled where a transition metal's spin would otherwise change. In tests that scaling itself lowered a state by up to 0.14 eV (2% of an ionisation energy), and which states had it isn't recorded. The shift can also miss much of a degenerate level's lowering, which matters most in small radicals of heavy metals. Adiabatic values and thresholds are for 0 K, with the same unscaled zero-point energies. Vertical ones have none. An affinity is positive where the anion lies below the neutral.", "neutrals_whose_search_was_refined_in_PBE0-D3(BJ)_in_dft": ["HfCl4(CO)", "HfCl4", "CO"]}, "checks_against_measurements": ["On 24 measured vertical ionisation energies of transition metals' compounds (d⁰ and d¹⁰ halides and oxides, metallocenes and two carbonyls), ωB97M-V is off by a mean of 0.22 eV (2.3%), which passes the limit of 5% that was set beforehand, as do its trends. It had no case like this one, so this counts as unchecked.", "On 23 measured adiabatic ionisation energies of transition metals' compounds (small oxides, carbonyls, Cp compounds and three monofluorides), ωB97M-V is off by a mean of 0.22 eV (2.9%), which passes the limit of 5% that was set beforehand, as do its trends. It had no case like this one, so this counts as unchecked.", "On 36 measured adiabatic electron affinities of transition metals' compounds (mostly oxides and carbonyls, with only two halides), ωB97M-V is off by a mean of 0.20 eV (9.8%), which passes the limit of 12% that was set beforehand, as do its trends. It had no case like this one, so this counts as unchecked.", "On 14 measured vertical detachment energies (two thirds of them of metal halides' closed-shell anions), ωB97M-V is off by a mean of 0.13 eV (2.7%), but that is too few to judge. It gave no value for 1 more. Its mean signed error is -2.0%, and its largest is 0.22 eV. Its differences between related molecules are 17% off, and 5 of the 5 that are clearly not zero have the right sign. The other methods' mean errors are PBE0-D3(BJ) 11.1% on 14, r²SCAN-D4 15.0% on 14, B2GP-PLYP-D3(BJ) 5.4% on 14, CCSD(T) 1.2% on 14.", "On 16 measured thresholds of dissociative ionisation (of halomethanes, three hydrides and three carbonyls), ωB97M-V is off by a mean of 0.25 eV (2.1%), which passes the limit of 3% that was set beforehand, as do its trends. It had no case like this one, so this counts as unchecked.", "Vertical affinities and the other thresholds have no check of their own."], "check_of_the_search": "120 of these molecules, of up to 25 atoms, were drawn at random and calculated again from other starts, with twice the search. Of 63 main-group ones, 59 kept their ionisation energies and adiabatic affinity within 0.05 eV (about 0.5% of an ionisation energy), and in 1 a value changed by over 0.2 eV or only one search found the ion. Of 57 with a transition metal, 54 kept their ionisation energies and adiabatic affinity within 0.05 eV (about 0.5% of an ionisation energy), and in none a value changed by over 0.2 eV or only one search found the ion.", "check_in_a_second_code": "Psi4 1.11 repeated ωB97M-V's single points for 56 small molecules drawn at random, from its own first guess and with no search for the electronic state. Of 99 adiabatic ionisation energies and affinities, 88 agree within 0.02 eV (about 0.2% of an ionisation energy, or 1% of an affinity), and 9 differ by over 0.1 eV. In 8 of those Psi4's total energies are the higher, as they would be if it stopped in a higher state. The median difference is 0.3 meV. ", "ionisation": {"vertical_ionisation_energy": {"eV": {"ωB97M-V": 11.6, "PBE0-D3(BJ)": 11.14, "r²SCAN-D4": 10.83, "B2GP-PLYP-D3(BJ)": 11.56, "CCSD(T)": 11.65}, "agreement": "They agree on its sign, and span 0.82 eV (7% of ωB97M-V's).", "of_which_eV": {"spin–orbit": -0.02}}, "adiabatic_ionisation_energy": {"eV": {"ωB97M-V": 10.63, "PBE0-D3(BJ)": 10.43, "r²SCAN-D4": 10.39, "B2GP-PLYP-D3(BJ)": 10.58, "CCSD(T)": 10.7}, "agreement": "They agree on its sign, and span 0.31 eV (3% of ωB97M-V's).", "of_which_eV": {"zero-point": 0.01, "spin–orbit": -0.01}}, "the_ion's_relaxation_from_the_neutral's_structure_in_ωB97M-V_eV": -0.99, "the_orbital_that_is_emptied_in_ωB97M-V": {"percent_on": {"Cl 3p": 98}, "rms_radius_Å": 2.2, "without_that_electron_it_is_a": "doublet"}}, "attachment": {"vertical_electron_affinity": {"eV": {"ωB97M-V": 0.89, "PBE0-D3(BJ)": 1.04, "r²SCAN-D4": 1.06, "B2GP-PLYP-D3(BJ)": 0.74, "CCSD(T)": 0.72}, "agreement": "They agree on its sign, and span 0.34 eV (38% of ωB97M-V's).", "of_which_eV": {"spin–orbit": 0.03}}, "adiabatic_electron_affinity": {"eV": {"ωB97M-V": 1.86, "PBE0-D3(BJ)": 2.04, "r²SCAN-D4": 2.1, "B2GP-PLYP-D3(BJ)": 1.83, "CCSD(T)": 1.79}, "agreement": "They agree on its sign, and span 0.31 eV (17% of ωB97M-V's).", "of_which_eV": {"zero-point": 0.02, "spin–orbit": 0.01}}, "anion's_vertical_detachment_energy": {"eV": {"ωB97M-V": 2.88, "PBE0-D3(BJ)": 2.96, "r²SCAN-D4": 2.91, "B2GP-PLYP-D3(BJ)": 2.76, "CCSD(T)": 2.74}, "agreement": "They agree on its sign, and span 0.22 eV (8% of ωB97M-V's).", "of_which_eV": {"spin–orbit": 0.0}}, "the_ion's_relaxation_from_the_neutral's_structure_in_ωB97M-V_eV": -0.97, "the_extra_electron's_orbital_in_the_relaxed_anion_in_ωB97M-V": {"percent_on": {"C 2p": 36, "Hf 5d": 27, "O 2p": 20, "Cl 3p": 10, "beyond the free atoms' filled and partly filled shells": 8}, "rms_radius_Å": 1.9, "without_that_electron_it_is_a": "singlet"}}, "breaking": {"a_threshold_is": "The least energy that an electron has to bring, for two parts at rest in their lowest forms. An ion can appear later than that, since no barrier or rate of breaking is calculated, and attachment happens only at the molecule's resonances, which aren't calculated either. A negative threshold means that the step gives out energy. To break a bond into neutrals or an ion pair, an electron usually has to excite the molecule first, which can take several eV more than the energy given. Only the breaks that are listed were calculated, and another, such as one within a ligand or the loss of H2 or HX, may need less.", "breaks": [{"parts": [{"species": "HfCl3(CO)", "name": "carbonyltrichlorohafnium", "spins": {"HfCl3(CO)": "doublet", "HfCl3(CO)⁺": "singlet", "HfCl3(CO)⁻": "triplet"}, "in_ωB97M-V_eV": {"adiabatic ionisation energy": 7.13, "adiabatic electron affinity": 2.15}}, {"species": "Cl", "name": "chlorine atom", "spins": {"Cl": "doublet", "Cl⁺": "triplet", "Cl⁻": "singlet"}, "in_ωB97M-V_eV": {"adiabatic ionisation energy": 12.99, "adiabatic electron affinity": 3.59}}], "thresholds": [{"bond dissociation energy at 0 K": "HfCl4(CO) → HfCl3(CO) + Cl", "eV": {"ωB97M-V": 4.71, "PBE0-D3(BJ)": 4.47, "r²SCAN-D4": 4.47, "B2GP-PLYP-D3(BJ)": 4.72, "CCSD(T)": 4.78}, "agreement": "They agree on its sign, and span 0.31 eV (7% of ωB97M-V's).", "of_which_eV": {"zero-point": -0.05, "spin–orbit": -0.09}}, {"dissociative ionisation": "e⁻ + HfCl4(CO) → HfCl3(CO)⁺ + Cl + 2 e⁻", "eV": {"ωB97M-V": 11.84, "PBE0-D3(BJ)": 11.78, "r²SCAN-D4": 11.84, "B2GP-PLYP-D3(BJ)": 11.8, "CCSD(T)": 11.81}, "agreement": "They agree on its sign, and span 0.06 eV (1% of ωB97M-V's).", "of_which_eV": {"zero-point": -0.03, "spin–orbit": -0.06}, "dissociation_energy_of_HfCl4(CO)⁺_into_these_in_ωB97M-V_eV": 1.22}, {"dissociative ionisation": "e⁻ + HfCl4(CO) → HfCl3(CO) + Cl⁺ + 2 e⁻", "eV": {"ωB97M-V": 17.7, "PBE0-D3(BJ)": 17.44, "r²SCAN-D4": 17.5, "B2GP-PLYP-D3(BJ)": 17.61, "CCSD(T)": 17.68}, "agreement": "They agree on its sign, and span 0.26 eV (1% of ωB97M-V's).", "of_which_eV": {"zero-point": -0.05, "spin–orbit": -0.07}, "dissociation_energy_of_HfCl4(CO)⁺_into_these_in_ωB97M-V_eV": 7.07}, {"dissociative attachment": "e⁻ + HfCl4(CO) → HfCl3(CO)⁻ + Cl", "eV": {"ωB97M-V": 2.56, "PBE0-D3(BJ)": 2.23, "r²SCAN-D4": 2.22, "B2GP-PLYP-D3(BJ)": 2.6, "CCSD(T)": 2.62}, "agreement": "They agree on its sign, and span 0.40 eV (16% of ωB97M-V's).", "of_which_eV": {"zero-point": -0.05, "spin–orbit": -0.07}, "dissociation_energy_of_HfCl4(CO)⁻_into_these_in_ωB97M-V_eV": 4.43}, {"dissociative attachment": "e⁻ + HfCl4(CO) → HfCl3(CO) + Cl⁻", "eV": {"ωB97M-V": 1.13, "PBE0-D3(BJ)": 0.95, "r²SCAN-D4": 0.9, "B2GP-PLYP-D3(BJ)": 1.21, "CCSD(T)": 1.26}, "agreement": "They agree on its sign, and span 0.36 eV (32% of ωB97M-V's).", "of_which_eV": {"zero-point": -0.05, "spin–orbit": -0.05}, "dissociation_energy_of_HfCl4(CO)⁻_into_these_in_ωB97M-V_eV": 2.99}, {"ion pair": "e⁻ + HfCl4(CO) → HfCl3(CO)⁺ + Cl⁻ + e⁻", "eV": {"ωB97M-V": 8.26, "PBE0-D3(BJ)": 8.26, "r²SCAN-D4": 8.27, "B2GP-PLYP-D3(BJ)": 8.29, "CCSD(T)": 8.28}, "agreement": "They agree on its sign, and span 0.03 eV (0% of ωB97M-V's).", "of_which_eV": {"zero-point": -0.03, "spin–orbit": -0.02}}]}, {"parts": [{"species": "HfCl4", "name": "hafnium tetrachloride", "spins": {"HfCl4": "singlet", "HfCl4⁺": "doublet", "HfCl4⁻": "doublet"}, "in_ωB97M-V_eV": {"adiabatic ionisation energy": 11.42, "adiabatic electron affinity": 1.18}}, {"species": "CO", "name": "carbon monoxide", "spins": {"CO": "singlet", "CO⁺": "doublet"}, "in_ωB97M-V_eV": {"adiabatic ionisation energy": 14.21}, "notes": ["No form of CO⁻ was found that holds its electron and lies less than 1 eV above CO, in ωB97X-D3(BJ) and without zero-point energy."]}], "thresholds": [{"bond dissociation energy at 0 K": "HfCl4(CO) → HfCl4 + CO", "eV": {"ωB97M-V": 0.23, "PBE0-D3(BJ)": 0.28, "r²SCAN-D4": 0.28, "B2GP-PLYP-D3(BJ)": 0.29, "CCSD(T)": 0.22}, "agreement": "They agree on its sign, and span 0.07 eV (30% of ωB97M-V's).", "of_which_eV": {"zero-point": -0.06, "spin–orbit": 0.0}}, {"dissociative ionisation": "e⁻ + HfCl4(CO) → HfCl4⁺ + CO + 2 e⁻", "eV": {"ωB97M-V": 11.64, "PBE0-D3(BJ)": 11.51, "r²SCAN-D4": 11.48, "B2GP-PLYP-D3(BJ)": 11.7, "CCSD(T)": 11.73}, "agreement": "They agree on its sign, and span 0.25 eV (2% of ωB97M-V's).", "of_which_eV": {"zero-point": -0.06, "spin–orbit": 0.01}, "dissociation_energy_of_HfCl4(CO)⁺_into_these_in_ωB97M-V_eV": 1.02}, {"dissociative ionisation": "e⁻ + HfCl4(CO) → HfCl4 + CO⁺ + 2 e⁻", "eV": {"ωB97M-V": 14.44, "PBE0-D3(BJ)": 14.26, "r²SCAN-D4": 14.11, "B2GP-PLYP-D3(BJ)": 14.31, "CCSD(T)": 14.22}, "agreement": "They agree on its sign, and span 0.33 eV (2% of ωB97M-V's).", "of_which_eV": {"zero-point": -0.05, "spin–orbit": 0.0}, "dissociation_energy_of_HfCl4(CO)⁺_into_these_in_ωB97M-V_eV": 3.82}, {"dissociative attachment": "e⁻ + HfCl4(CO) → HfCl4⁻ + CO", "eV": {"ωB97M-V": -0.95, "PBE0-D3(BJ)": -0.84, "r²SCAN-D4": -0.84, "B2GP-PLYP-D3(BJ)": -0.78, "CCSD(T)": -0.92}, "agreement": "They agree on its sign, and span 0.17 eV (18% of ωB97M-V's).", "of_which_eV": {"zero-point": -0.08, "spin–orbit": 0.02}, "dissociation_energy_of_HfCl4(CO)⁻_into_these_in_ωB97M-V_eV": 0.91}, {"ion pair": "e⁻ + HfCl4(CO) → HfCl4⁻ + CO⁺ + e⁻", "eV": {"ωB97M-V": 13.27, "PBE0-D3(BJ)": 13.13, "r²SCAN-D4": 13.0, "B2GP-PLYP-D3(BJ)": 13.24, "CCSD(T)": 13.08}, "agreement": "They agree on its sign, and span 0.27 eV (2% of ωB97M-V's).", "of_which_eV": {"zero-point": -0.08, "spin–orbit": 0.02}}]}], "notes": ["In ωB97M-V the lowest dissociative ionisation here is e⁻ + HfCl4(CO) → HfCl4⁺ + CO + 2 e⁻, at 11.64 eV. It's the lowest in the other methods too.", "In ωB97M-V the lowest dissociative attachment here is e⁻ + HfCl4(CO) → HfCl4⁻ + CO, at -0.95 eV. It's the lowest in the other methods too."]}, "structures": [{"species": "HfCl4(CO)", "spin": "singlet", "in_ωB97X-D3(BJ)": {"parts": [{"part": "Hf", "count": 1, "Hirshfeld_charge_e": 0.59}, {"part": "Cl", "count": 3, "distances_Å": {"Hf–Cl": 2.339}, "Hirshfeld_charge_e": -0.18}, {"part": "Cl", "count": 1, "distances_Å": {"Hf–Cl": 2.321}, "Hirshfeld_charge_e": -0.18}, {"part": "CO", "count": 1, "distances_Å": {"Hf–C": 2.594}, "Hirshfeld_charge_e": 0.13}], "angles_degrees": {"C–Hf–Cl": [78, 180], "Cl–Hf–Cl": [102, 116]}, "zero_point_energy_eV": 0.328, "harmonic_wavenumbers_cm⁻¹": "52 57 87 89 116 117 134 159 310 312 375 391 391 393 2300", "atoms_Å": "Hf 0.000 0.000 0.000; Cl 1.947 -0.285 -1.265; Cl -0.375 2.155 0.830; Cl 0.512 -1.165 1.941; Cl -1.888 -1.150 -0.764; C -0.575 1.314 -2.161; O -0.821 1.885 -3.092"}}, {"species": "HfCl4(CO)⁺", "spin": "doublet", "⟨S²⟩_in_ωB97M-V": 0.76, "starts_relaxed": {"by the learned potential": 18, "by DFT": 7}, "in_ωB97X-D3(BJ)": {"parts": [{"part": "Hf", "count": 1, "Hirshfeld_charge_e": 0.69, "Hirshfeld_spin": 0.0}, {"part": "Cl", "count": 2, "distances_Å": {"Hf–Cl": 2.275}, "Hirshfeld_charge_e": -0.06, "Hirshfeld_spin": 0.0}, {"part": "Cl", "count": 1, "distances_Å": {"Hf–Cl": 2.441}, "Hirshfeld_charge_e": 0.07, "Hirshfeld_spin": 0.48}, {"part": "Cl", "count": 1, "distances_Å": {"Hf–Cl": 2.427}, "Hirshfeld_charge_e": 0.1, "Hirshfeld_spin": 0.51}, {"part": "CO", "count": 1, "distances_Å": {"Hf–C": 2.463}, "Hirshfeld_charge_e": 0.26, "Hirshfeld_spin": 0.0}], "angles_degrees": {"C–Hf–Cl": [82, 89, 147], "Cl–Hf–Cl": [65, 108, 114, 122]}, "zero_point_energy_eV": 0.334, "harmonic_wavenumbers_cm⁻¹": "45 60 72 88 89 98 217 243 270 297 311 367 432 441 2362", "atoms_Å": "Hf 0.000 0.000 0.000; Cl 1.947 -0.466 -1.081; Cl -0.283 2.004 1.366; Cl 0.368 -0.309 2.379; Cl -1.752 -1.313 -0.621; C -0.598 1.557 -1.811; O -0.870 2.231 -2.655"}}, {"species": "HfCl4(CO)⁻", "spin": "doublet", "⟨S²⟩_in_ωB97M-V": 0.75, "starts_relaxed": {"by the learned potential": 18, "by DFT": 8}, "in_ωB97X-D3(BJ)": {"parts": [{"part": "Hf", "count": 1, "Hirshfeld_charge_e": 0.45, "Hirshfeld_spin": 0.33}, {"part": "Cl", "count": 2, "distances_Å": {"Hf–Cl": 2.401}, "Hirshfeld_charge_e": -0.3, "Hirshfeld_spin": 0.03}, {"part": "Cl", "count": 2, "distances_Å": {"Hf–Cl": 2.426}, "Hirshfeld_charge_e": -0.3, "Hirshfeld_spin": 0.02}, {"part": "CO", "count": 1, "distances_Å": {"Hf–C": 2.195}, "Hirshfeld_charge_e": -0.26, "Hirshfeld_spin": 0.58}], "angles_degrees": {"C–Hf–Cl": [80, 120, 124], "Cl–Hf–Cl": [95, 96, 115, 160]}, "zero_point_energy_eV": 0.31, "harmonic_wavenumbers_cm⁻¹": "24 76 92 105 115 119 126 228 304 320 336 338 394 423 1999", "atoms_Å": "Hf 0.000 0.000 0.000; Cl 2.239 -0.659 -0.562; Cl 0.591 2.236 0.731; Cl -0.781 -0.723 2.155; Cl -1.093 -1.786 -1.224; C -1.188 1.185 -1.415; O -1.831 1.813 -2.151"}}], "run_times": ["ωB97X-D3(BJ) relaxations of a neutral species, with its vibrations, and its single points in four functionals and with spin–orbit coupling, and its ions at that structure, its Hartree–Fock orbitals and its dipole in small fields, in PySCF, 3 runs (5 to 7 atoms): 891 to 1,052 s each on 8 vCPUs (AMD EPYC).", "CCSD(T) in a quadruple-zeta basis, in PySCF, 6 runs (7 atoms): 609 to 6,213 s each on 32 vCPUs (AMD EPYC, Intel Xeon).", "search over the ions' shapes, conformers and spins, with the learned potential OrbMol-v2, 3 runs (5 to 7 atoms): 21 to 30 s each on 4 vCPUs (AMD EPYC, Intel Xeon).", "ωB97X-D3(BJ) relaxations of a cation, with its vibrations, and its single points in four functionals and with spin–orbit coupling, in PySCF, 3 runs (5 to 7 atoms): 624 to 1,281 s each on 8 vCPUs (AMD EPYC, Intel Xeon).", "ωB97X-D3(BJ) relaxations of an anion, with its vibrations, and its single points in four functionals and with spin–orbit coupling, in PySCF, 3 runs (5 to 7 atoms): 615 to 2,285 s each on 8 vCPUs (AMD EPYC, Intel Xeon).", "search over shapes, conformers and spins, with the learned potential OrbMol-v2 (6 atoms): 18 s on 4 vCPUs (AMD EPYC).", "CCSD(T) in a quadruple-zeta basis, in PySCF, 12 runs (5 to 6 atoms): 319 to 5,142 s each on 16 vCPUs (AMD EPYC, Intel Xeon).", "ωB97X-D3(BJ) relaxations of a neutral species, with its vibrations, and its single points in four functionals and with spin–orbit coupling, and its ions at that structure, its Hartree–Fock orbitals and its dipole in small fields, in PySCF, 2 runs (1 to 2 atoms): 20 to 21 s each on 4 vCPUs (AMD EPYC).", "CCSD(T) in a quadruple-zeta basis, in PySCF, 5 runs (1 to 2 atoms): 6 to 11 s each on 4 vCPUs (AMD EPYC).", "ωB97X-D3(BJ) relaxations of a cation, with its vibrations, and its single points in four functionals and with spin–orbit coupling, in PySCF, 2 runs (1 to 2 atoms): 14 to 26 s each on 4 vCPUs (AMD EPYC).", "ωB97X-D3(BJ) relaxations of an anion, with its vibrations, and its single points in four functionals and with spin–orbit coupling, in PySCF (1 atoms): 13 s on 4 vCPUs (AMD EPYC).", "ωB97X-D3(BJ) relaxations of an anion, in PySCF (2 atoms): 14 s on 4 vCPUs (AMD EPYC)."]}